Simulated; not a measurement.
{"formula": "AmCm3V4O16", "space_group": "C222", "property": "electric field gradients and quadrupole couplings", "method": {"name": "r²SCAN", "program": "dft", "known_error": "In our tests on 74 crystals, none a known magnet or with a U, 83 quadrupole couplings lay typically 10% from the measured ones, but small ones can be far off, and in four salts with nearly degenerate d orbitals Fe's Mössbauer splittings were mostly 1.6 to 3 times too large."}, "notes": ["The gradients are for atoms at rest. Vzz is the tensor's principal value of largest size. A coupling is the size of eQVzz/h, for the isotope's tabulated quadrupole moment Q (Stone, IAEA, INDC(NDS)-0833, 2021). A site's number counts its element's sites in the structure's order.", "Spin–orbit coupling is left out, which can move the gradients at and beside Am and Cm. In our tests it moved some heavy elements' by next to nothing, and Bi's in Bi₂Se₃ by over half.", "The gradients are those of the magnetic state, whose order, uneven filling of the orbitals or slight distortion can give a site a gradient or an asymmetry that the structure's symmetry forbids. Where it makes a site's atoms differ, the largest is given. An NQR line leaves out the hyperfine field of that order, which would split it.", "The remaining notes are on the crystal's structure and ground state.", "Nearly all the compounds of Am and Cm from which the hull is built are copies of like elements' compounds, so a missing competing phase is likelier than usual.", "A partly filled 5f shell has several states in r²SCAN, and a calculation can end in one that is up to 0.1 eV per atom above the lowest, with another gap and another ranking of the magnetic orders. In our tests against measurement, r²SCAN bound trivalent americium too weakly, by about 0.8 eV for each Am atom, and tetravalent by 0.4. So it can make americium divalent where it really isn't.", "The ground state's moments on americium are the spins alone, without the orbital moments that spin–orbit coupling brings. In trivalent americium, the usual kind, the orbital moment cancels the spin, so americium may really have no moment.", "r²SCAN puts the filled 5f levels of americium too high and the empty ones too low, so the real gap may be much wider than r²SCAN's, as it was by 1.5 to 2 eV in our tests of three dioxides.", "With spin–orbit coupling a gap in r²SCAN is usually too narrow, so it needn't be nearer the real one than the gap without.", "r²SCAN can choose the wrong magnetic order, or give one to a crystal that really has none."], "caution": "Some of these results are doubtful; see the notes after them.", "values": {"sites": {"Am": {"Vzz_1e21_V_per_m2": null}, "Cm1": {"Vzz_1e21_V_per_m2": null}, "Cm2": {"Vzz_1e21_V_per_m2": null}, "V1": {"Vzz_1e21_V_per_m2": -3.84, "asymmetry": 0.22, "Vzz_axis": "along a", "isotope": "51V", "quadrupole_coupling_size_MHz": 4.83, "highest_NQR_line_MHz": 1.03}, "V2": {"Vzz_1e21_V_per_m2": -3.84, "asymmetry": 0.02, "Vzz_axis": "along a", "isotope": "51V", "quadrupole_coupling_size_MHz": 4.82, "highest_NQR_line_MHz": 1.03}, "V3": {"Vzz_1e21_V_per_m2": -3.92, "asymmetry": 0.06, "Vzz_axis": "along a", "isotope": "51V", "quadrupole_coupling_size_MHz": 4.93, "highest_NQR_line_MHz": 1.06}, "O1": {"Vzz_1e21_V_per_m2": 2.14, "asymmetry": 0.66, "isotope": "17O", "quadrupole_coupling_size_MHz": 1.32, "highest_NQR_line_MHz": 0.37}, "O2": {"Vzz_1e21_V_per_m2": 2.02, "asymmetry": 0.76, "isotope": "17O", "quadrupole_coupling_size_MHz": 1.25, "highest_NQR_line_MHz": 0.345}, "O3": {"Vzz_1e21_V_per_m2": 1.9, "asymmetry": 0.81, "isotope": "17O", "quadrupole_coupling_size_MHz": 1.18, "highest_NQR_line_MHz": 0.322}, "O4": {"Vzz_1e21_V_per_m2": 2.01, "asymmetry": 0.77, "isotope": "17O", "quadrupole_coupling_size_MHz": 1.24, "highest_NQR_line_MHz": 0.342}}}, "structure": {"cell": {"a": 6.415, "b": 10.354, "c": 10.305}, "sites": [["Am", "2a", 0, 0, 0], ["Cm", "2c", 0.5, 0, 0.5], ["Cm", "4k", 0.25, 0.25, 0.2502], ["V", "2b", 0, 0.5, 0], ["V", "2d", 0, 0, 0.5], ["V", "4k", 0.25, 0.25, 0.7503], ["O", "8l", 0.0795, 0.1605, 0.8412], ["O", "8l", 0.0815, 0.3407, 0.6595], ["O", "8l", 0.1691, 0.4104, 0.0915], ["O", "8l", 0.1692, 0.0904, 0.4093]], "relaxed_in": "r²SCAN", "starting_structure": "a guess, made by putting other elements into another crystal's structure, with its cell estimated from like compounds, by learned potentials and a fit to DFT's volumes"}, "ground_state": {"method": "r²SCAN", "program": "dft", "energy_above_hull_meV_per_atom": 0, "magnetic_order": "ferrimagnetic"}, "notes_on_the_results": {"notes": ["In 10²¹ V/m², Vzz comes out as +11.1 (asymmetry 0.36) at Am, +10.4 (asymmetry 0.08) at Cm1 and +10.2 (asymmetry 0.28) at Cm2. That isn't given as a value, since the f shell may be partly filled, and this calculation can't be relied on for which of its orbitals are filled.", "By Löwdin's projections, V1's d orbitals hold 3.27 electrons, and dxy + dx²−y² − (dxz + dyz)/2 − dz² is −0.01, with z along the axis of Vzz; V2's d orbitals hold 3.27 electrons, and dxy + dx²−y² − (dxz + dyz)/2 − dz² is −0.02, with z along the axis of Vzz; V3's d orbitals hold 3.27 electrons, and dxy + dx²−y² − (dxz + dyz)/2 − dz² is −0.02, with z along the axis of Vzz. These counts move charge from anions to cations, so they compare only between sites with like neighbours, and to about 0.03 electron. A positive imbalance makes Vzz more positive, but uneven p orbitals, which aren't counted, often outweigh it.", "Where the asymmetry is near 1, Vzz's sign and axis say little."]}, "run_times": {"this_property": ["r²SCAN single point with electric field gradients (24 atoms, 108 k-points, spin-polarised): 1.8 min on 16 vCPUs (Intel Xeon).", "r²SCAN single point (24 atoms, 108 k-points, spin-polarised): 79 s on 16 vCPUs (Intel Xeon).", "Together these used 50 vCPU-minutes."]}}